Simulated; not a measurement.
{"formula": "SrMgNiH4", "space_group": "P2_13", "property": "orbital make-up of the electronic states", "method": {"name": "r²SCAN, with Löwdin's projections of the states", "program": "our DFT code", "known_error": "In our tests on 61 crystals, our DFT code and VASP agreed within 0.05 eV on a centre and 1 point on a share nine times in ten, but another choice of orbitals often changes a share by 10 to 60% of itself, and typically moves a centre by 0.1 eV, or by 0.3 for an early metal's d and 0.7 for a metal's p."}, "notes": ["Our DFT code projects the states on free atoms' orbitals, made orthogonal by Löwdin's method, and our own script averages over energy, so counts and shares are approximate.", "A shell's centre is the mean energy of the middle 80% of its filled states, over all its element's atoms, and its marks are the means around their 10% and 90% points. Its count includes its share of the bonds, so a formally empty shell has one too.", "Energies are from the valence-band top, and states are counted down to −12 eV. A shell may have gaps between its marks, so its centre is a mean and needn't be a level. Weight in a distant band can pull a mark far out, and the centre too.", "The shares of the highest filled and the lowest empty state are means over any states that are degenerate with them. Those within 0.3 eV can differ, since a flatter band nearby can outweigh that state.", "The rest of the states lies in shells that aren't named, such as most elements' outer s, or in no orbital, as between the atoms. Most metals' empty p shells aren't projected on, so their neighbours' counts and shares take in part of that weight.", "The empty d shell of Sr is projected on for the shares, and not for the counts.", "The d shell of Sr is wide enough to take in part of the neighbours' states, so its weight in the filled states can be too high.", "The remaining notes are on the crystal's structure and ground state.", "The gap in r²SCAN is typically 20 to 30% too narrow, by our tests."], "structure": {"cell": {"a": 6.873}, "sites": [["Sr", "4a", 0.337, 0.337, 0.337], ["Mg", "4a", 0.652, 0.652, 0.652], ["Ni", "4a", 0.0612, 0.0612, 0.0612], ["H", "4a", 0.9279, 0.9279, 0.9279], ["H", "12b", 0.0398, 0.5816, 0.2337]], "relaxed_in": "r²SCAN", "starting_structure": "a measured one, of the deuterated compound, from the Crystallography Open Database"}, "values": {"filled_shells": {"Ni 3d": {"electrons_per_atom": 9.1, "centre_eV": -1.24, "lower_mark_eV": -3.5, "upper_mark_eV": -0.3}, "H 1s": {"electrons_per_atom": 1.5, "centre_eV": -4.68, "lower_mark_eV": -6.8, "upper_mark_eV": -1.7}}, "shares_within_0.3_eV_of_the_valence_band_top_percent": {"Ni 3d": 67, "H 1s": 16, "Sr 4d": 10, "the rest": 7}, "shares_within_0.3_eV_of_the_conduction_band_bottom_percent": {"Sr 4d": 57, "Ni 3d": 10, "H 1s": 4, "the rest": 29}, "shares_of_the_highest_filled_state_percent": {"Ni 3d": 60, "H 1s": 26, "Sr 4d": 4, "the rest": 9}, "shares_of_the_lowest_empty_state_percent": {"Sr 4d": 60, "Ni 3d": 11, "H 1s": 4, "the rest": 25}}, "ground_state": {"method": "r²SCAN", "program": "our DFT code", "energy_above_hull_meV_per_atom": 0, "magnetic_order": "none"}, "run_times": {"this_property": ["Our DFT code, r²SCAN single point with density of states, 2 runs (28 atoms, 4×4×4 k-mesh, 8×8×8 k-mesh for the density of states): 28 to 30 s each on 16 vCPUs (AMD EPYC).", "Of these, the runs added for the analysis of the shells (methods run: r²SCAN) used 8.0 vCPU-minutes.", "Of these, the runs added for the analysis of the band edges (methods run: r²SCAN) used 7.5 vCPU-minutes.", "A calculation may also rest on runs that weren't added for it."]}}